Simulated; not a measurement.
{"material": "amorphous SiO₂/largely crystalline HfO₂ with an oxide layer of 50% Eu and 50% Lu, at 10.9×10¹⁴ cations/cm²", "family": "thinner and thicker dipole layers between amorphous silica and largely crystalline hafnia", "design": {"dopant": "Eu", "codopant": "Lu", "share": 50, "cations": 12}, "added_cations_1e14_per_cm2": {"Eu": 5.44, "Lu": 5.44}, "method": "Learned potentials made this structure. NEP89 quenched the two films, and PET-MAD relaxed them, and then, with every mass set to 25 u, melted the middle of the stack at 5000 K, held it at 3200 K for 4.5 ps, cooled it to 1400 K in 9 ps and then to 100 K, and relaxed it. r²SCAN in VASP at 420 eV (PAW, Γ point, dipole correction) then relaxed it for up to 12 steps, towards 0.12 eV/Å. Atoms tagged 0 stayed where the potentials put them, and those tagged 2 moved as one body. A threshold shift is the vacuum step of a blank, which is the same stack with a layer of HfO₂, less this stack's. The learned potential is poor for open 4f shells, so it melted Y in place of Eu, and only the DFT relaxation tells the two apart. There Eu is trivalent, with its 4f electrons held in the core, so their levels are left out of the gap. Our DFT code has no PAW file of Eu, Gd or Yb with 4f in the core, so VASP calculated these cells. The undoped ones are our DFT code's. The blank's layer has as many cations as this one. What HSE06 adds to the blank is taken from a blank with eight. No cell was tested for whether bonds still join the silica to the hafnia.", "check_against_measurements": "At this dose the method failed its check. With La, Al and Y, mean shifts from the blank were 0.37 V off, where predicting no shift gives 0.29, though the three came out in the measured order. From the stack with no layer, which wasn't the check's zero, they were 0.20 V off. The measured values were interpolated or scaled from other doses, and the other elements and quantities are unchecked at this one. No measured shift was compared for Eu. No measured shift was compared for Lu.", "limits": "There is no silicon channel, gate metal or fixed charge, and the layer was put at the interface by hand. The potentials have no explicit long-range electrostatics. PET-MAD's energies favour large dipoles more than r²SCAN's do, so it probably exaggerates differences between layers. The slab's free faces can set its gap. The melt's height is fixed by an assumed volume for each oxide, which the added thickness mostly repeats.", "note": "This is one small glass. Its step scatters from glass to glass by 0.6 to 1.2 V, depending on the layer, so only the mean of many is a prediction. A state's shares are of its weight inside VASP's PAW spheres, and another division would give other shares.", "zero_of_the_shifts": "The blank only adds HfO₂ to HfO₂, which should shift nothing, yet its vacuum step lies 0.41 ± 0.05 V from that of the stack with no layer, for an unknown cause. So the zero of these shifts is unsure by about that much, and those from the blank were mostly more negative than the measured ones.", "threshold_shift_of_all_cells_V": {"mean": -0.545, "standard_error": 0.083, "cells": 128, "mean_from_the_stack_with_no_layer": -0.135}, "r2SCAN": {"vacuum_step_hafnia_less_silica_eV": 0.168, "slab_gap_eV": 3.676, "highest_filled_state_shares": {"O": 0.91, "Si": 0.0, "Hf": 0.04, "Lu": 0.01, "Eu": 0.04}, "lowest_empty_state_shares": {"O": 0.43, "Si": 0.18, "Hf": 0.03, "Lu": 0.2, "Eu": 0.17}, "threshold_shift_V": -1.639, "largest_force_left_eV_per_angstrom": 0.608, "dopants": {"Eu": {"effective_coordination_number": 5.26, "oxygen_bond_angstrom": 2.294, "share_of_its_oxygens_on_Si": 0.48, "share_of_its_oxygens_on_Hf": 0.48}, "Lu": {"effective_coordination_number": 4.96, "oxygen_bond_angstrom": 2.168, "share_of_its_oxygens_on_Si": 0.5, "share_of_its_oxygens_on_Hf": 0.5}}, "Si_O_Si_bridges": 39, "oxygens_on_one_Si": 18, "O_O_bonds": 0}, "structure_from_the_learned_potentials": {"cell_angstrom": [10.5, 10.5, 31.0], "elements": "O O O O O Si Si O Si Si Si O Si Si O O O Si O Si Si O O Si Si Si O O O O O Si O O O O O O O O Si O O O Si O O O O O O O O Si O O O Si Si O Si Si Si O Si O Si O O O O O Hf O O O Hf O Hf O O O O O O O Hf O O O Hf Hf O O O O Hf O O O O O O Hf Hf O Hf O Hf O O Hf O O Hf Hf O O Hf O Hf O Hf O Hf O Hf O O Hf O Hf O O Hf O O O O O O O Hf Hf O O O O Lu Lu O O Eu Lu O O Eu Lu O O O Lu Lu O Eu O O O O O Eu Eu O Eu", "tags": "101011000000111100101101001100010011001110100001010111001011010010110110211222221212112212212221212111111112222111222112211211122212121221211211111111111111111111111111111111", "positions_angstrom": [[8.405, 7.671, 11.373], [6.463, 9.793, 5.495], [4.492, 8.028, 15.524], [7.145, 3.904, 5.876], [2.376, 6.278, 15.88], [9.396, 0.951, 9.28], [5.062, 9.721, 6.333], [4.737, 3.018, 6.419], [2.286, 0.317, 6.412], [1.471, 7.931, 7.681], [6.609, 5.971, 8.768], [3.157, 4.156, 8.149], [2.863, 5.315, 12.165], [8.204, 6.003, 11.196], [1.328, 8.328, 9.28], [3.025, 6.86, 12.669], [5.326, 6.929, 8.393], [5.747, 4.28, 6.61], [1.454, 9.081, 20.802], [3.699, 2.698, 7.608], [1.323, 9.691, 10.187], [4.736, 1.051, 11.248], [3.79, 0.089, 5.776], [4.158, 2.484, 16.109], [8.681, 3.822, 6.444], [6.807, 9.943, 8.762], [10.348, 10.411, 10.079], [1.602, 4.85, 13.141], [4.597, 8.189, 6.223], [6.177, 4.528, 8.161], [0.676, 4.201, 8.788], [3.61, 1.452, 10.102], [8.748, 3.639, 8.063], [8.982, 10.395, 5.556], [7.98, 5.445, 12.673], [6.803, 5.877, 10.357], [1.889, 9.407, 7.124], [8.011, 6.479, 8.047], [9.618, 2.391, 10.048], [7.772, 0.654, 9.324], [2.183, 4.104, 9.479], [4.516, 2.015, 8.827], [4.176, 0.886, 16.19], [9.978, 0.842, 7.772], [9.97, 1.032, 6.156], [5.452, 10.163, 7.872], [8.366, 7.775, 5.733], [2.54, 2.703, 10.306], [2.732, 6.909, 7.429], [1.42, 9.297, 11.748], [0.962, 0.732, 5.548], [5.155, 10.379, 13.63], [2.626, 0.157, 9.854], [1.265, 10.049, 13.221], [9.45, 2.54, 5.796], [2.49, 1.681, 7.286], [6.231, 7.958, 12.709], [7.912, 9.303, 6.074], [7.078, 8.678, 11.514], [6.464, 8.955, 10.024], [9.066, 6.73, 6.788], [3.447, 7.309, 16.62], [4.341, 6.862, 7.084], [4.889, 5.607, 6.179], [5.839, 0.722, 12.435], [9.337, 5.275, 6.106], [9.69, 3.871, 9.354], [6.679, 2.034, 12.878], [0.046, 7.358, 7.118], [2.396, 5.268, 10.576], [9.276, 5.093, 10.361], [7.828, 9.237, 7.708], [9.529, 9.436, 23.965], [9.314, 5.836, 21.786], [9.095, 0.807, 19.838], [0.142, 0.686, 23.686], [6.861, 7.686, 25.056], [5.709, 2.436, 25.495], [4.27, 2.434, 23.976], [2.901, 9.427, 25.438], [4.112, 7.782, 19.883], [0.457, 5.936, 25.501], [4.246, 6.11, 17.487], [5.71, 5.939, 25.495], [1.566, 6.043, 20.833], [6.806, 6.022, 21.448], [6.861, 4.186, 25.061], [2.9, 5.931, 25.449], [4.574, 3.19, 17.545], [0.143, 4.184, 23.689], [9.526, 2.436, 23.968], [7.907, 7.734, 21.387], [2.864, 0.684, 23.49], [5.39, 4.184, 23.68], [2.901, 2.426, 25.454], [6.37, 3.984, 19.832], [9.528, 5.936, 23.964], [9.234, 2.402, 21.841], [0.458, 2.433, 25.505], [6.641, 2.422, 21.744], [3.967, 2.515, 21.78], [1.389, 2.583, 21.448], [3.85, 0.702, 19.636], [10.424, 2.409, 20.117], [8.261, 7.392, 18.017], [9.393, 7.643, 19.956], [5.308, 9.519, 19.93], [5.391, 7.682, 23.67], [4.272, 5.932, 23.975], [2.867, 7.672, 23.49], [8.148, 2.44, 25.433], [2.834, 7.685, 21.365], [9.543, 9.148, 17.89], [9.107, 4.017, 19.878], [1.609, 7.681, 25.075], [1.608, 4.181, 25.081], [8.117, 4.186, 23.476], [8.13, 0.18, 15.416], [10.277, 5.679, 19.874], [8.117, 0.69, 23.476], [6.858, 0.687, 25.059], [3.936, 5.883, 21.86], [10.236, 9.619, 19.827], [8.148, 9.437, 25.426], [7.746, 4.162, 21.388], [6.87, 7.967, 19.524], [7.766, 0.72, 21.4], [2.865, 4.174, 23.497], [0.458, 9.434, 25.502], [4.274, 9.432, 23.967], [3.742, 4.196, 19.717], [1.61, 0.682, 25.077], [3.961, 9.457, 21.813], [0.145, 7.687, 23.681], [2.624, 4.257, 21.35], [5.71, 9.436, 25.489], [8.149, 5.94, 25.428], [9.291, 9.519, 21.735], [8.119, 7.684, 23.474], [6.397, 0.808, 19.838], [2.622, 8.378, 17.453], [5.388, 0.686, 23.674], [5.205, 2.418, 20.175], [9.776, 9.536, 15.879], [2.599, 3.048, 15.969], [5.201, 3.216, 15.109], [9.898, 7.629, 14.825], [2.067, 8.927, 14.124], [1.292, 6.862, 14.204], [5.84, 4.863, 16.667], [0.832, 0.08, 16.346], [1.078, 0.744, 19.405], [6.086, 4.154, 13.29], [2.516, 0.628, 21.287], [9.784, 2.711, 14.112], [7.224, 10.254, 12.046], [5.436, 6.01, 19.736], [8.645, 1.144, 13.618], [6.548, 5.589, 14.873], [6.717, 9.423, 21.564], [1.044, 4.01, 19.21], [7.822, 7.09, 14.254], [4.136, 8.475, 13.504], [4.2, 4.471, 12.404], [2.624, 4.461, 17.779], [9.839, 6.157, 17.998], [1.935, 1.0, 13.171], [7.595, 8.132, 16.185], [10.201, 10.141, 13.692], [7.013, 5.827, 18.002], [1.325, 2.822, 14.093], [2.643, 10.483, 17.653], [5.22, 9.558, 17.944], [5.995, 9.854, 16.079]]}, "structure_after_r2SCAN": {"cell_angstrom": [10.5, 10.5, 31.0], "elements": "O O O O O Si Si O Si Si Si O Si Si O O O Si O Si Si O O Si Si Si O O O O O Si O O O O O O O O Si O O O Si O O O O O O O O Si O O O Si Si O Si Si Si O Si O Si O O O O O Hf O O O Hf O Hf O O O O O O O Hf O O O Hf Hf O O O O Hf O O O O O O Hf Hf O Hf O Hf O O Hf O O Hf Hf O O Hf O Hf O Hf O Hf O Hf O O Hf O Hf O O Hf O O O O O O O Hf Hf O O O O Lu Lu O O Eu Lu O O Eu Lu O O O Lu Lu O Eu O O O O O Eu Eu O Eu", "tags": "101011000000111100101101001100010011001110100001010111001011010010110110211222221212112212212221212111111112222111222112211211122212121221211211111111111111111111111111111111", "positions_angstrom": [[8.403, 7.662, 11.31], [6.463, 9.793, 5.495], [4.458, 8.035, 15.312], [7.145, 3.904, 5.876], [2.281, 6.279, 15.565], [9.393, 0.952, 9.279], [5.062, 9.721, 6.333], [4.737, 3.018, 6.419], [2.286, 0.317, 6.412], [1.471, 7.931, 7.681], [6.609, 5.971, 8.768], [3.157, 4.156, 8.149], [2.799, 5.384, 12.093], [8.175, 5.998, 11.208], [1.314, 8.32, 9.262], [3.058, 6.91, 12.538], [5.326, 6.929, 8.393], [5.747, 4.28, 6.61], [1.099, 9.491, 20.44], [3.699, 2.698, 7.608], [1.31, 9.677, 10.164], [4.721, 1.025, 11.179], [3.79, 0.089, 5.776], [3.956, 2.549, 16.053], [8.681, 3.822, 6.444], [6.807, 9.943, 8.762], [10.341, 10.41, 10.072], [1.378, 5.055, 12.888], [4.597, 8.189, 6.223], [6.177, 4.528, 8.161], [0.676, 4.201, 8.788], [3.577, 1.45, 10.082], [8.748, 3.639, 8.063], [8.982, 10.395, 5.556], [7.915, 5.465, 12.684], [6.785, 5.86, 10.352], [1.889, 9.407, 7.124], [8.011, 6.479, 8.047], [9.614, 2.39, 10.05], [7.768, 0.667, 9.307], [2.184, 4.117, 9.458], [4.516, 2.015, 8.827], [3.867, 0.961, 15.908], [9.978, 0.842, 7.772], [9.97, 1.032, 6.156], [5.452, 10.163, 7.872], [8.366, 7.775, 5.733], [2.511, 2.709, 10.284], [2.732, 6.909, 7.429], [1.429, 9.242, 11.701], [0.962, 0.732, 5.548], [5.07, 10.415, 13.522], [2.596, 0.157, 9.813], [1.282, 10.08, 13.132], [9.45, 2.54, 5.796], [2.49, 1.681, 7.286], [6.242, 7.954, 12.695], [7.912, 9.303, 6.074], [7.087, 8.671, 11.506], [6.466, 8.949, 10.01], [9.066, 6.73, 6.788], [3.378, 7.282, 16.319], [4.341, 6.862, 7.084], [4.889, 5.607, 6.179], [5.82, 0.741, 12.363], [9.337, 5.275, 6.106], [9.686, 3.876, 9.36], [6.628, 2.07, 12.8], [0.046, 7.358, 7.118], [2.484, 5.318, 10.473], [9.254, 5.08, 10.373], [7.828, 9.237, 7.708], [9.107, 9.879, 23.647], [8.936, 6.257, 21.493], [8.701, 1.26, 19.562], [-0.28, 1.129, 23.368], [6.438, 8.128, 24.738], [5.287, 2.879, 25.178], [3.848, 2.877, 23.658], [2.479, 9.87, 25.12], [3.707, 8.26, 19.593], [0.035, 6.379, 25.184], [4.156, 6.081, 17.191], [5.288, 6.382, 25.178], [1.202, 6.474, 20.599], [6.464, 6.403, 21.123], [6.439, 4.629, 24.744], [2.478, 6.374, 25.132], [4.28, 3.138, 17.56], [-0.28, 4.627, 23.371], [9.104, 2.879, 23.65], [7.538, 8.167, 21.102], [2.442, 1.127, 23.173], [4.967, 4.627, 23.362], [2.478, 2.869, 25.136], [6.039, 4.317, 19.269], [9.106, 6.379, 23.646], [8.807, 2.851, 21.548], [0.035, 2.876, 25.187], [6.234, 2.903, 21.345], [3.565, 2.925, 21.437], [0.986, 2.994, 21.245], [3.494, 1.049, 19.38], [10.061, 2.833, 19.891], [7.999, 7.786, 17.856], [9.058, 8.06, 19.726], [4.958, 9.939, 19.722], [4.969, 8.125, 23.352], [3.85, 6.375, 23.657], [2.445, 8.115, 23.172], [7.726, 2.883, 25.116], [2.44, 8.107, 21.083], [9.254, 9.564, 17.664], [8.761, 4.442, 19.572], [1.187, 8.124, 24.757], [1.185, 4.624, 24.763], [7.695, 4.629, 23.159], [8.068, 0.392, 15.115], [9.951, 6.099, 19.643], [7.695, 1.133, 23.158], [6.436, 1.13, 24.741], [3.552, 6.318, 21.55], [9.863, 10.082, 19.561], [7.726, 9.88, 25.108], [7.375, 4.574, 21.044], [6.535, 8.457, 19.298], [7.362, 1.173, 21.098], [2.442, 4.617, 23.179], [0.036, 9.877, 25.185], [3.852, 9.875, 23.65], [3.405, 4.594, 19.46], [1.187, 1.125, 24.759], [3.562, 9.882, 21.536], [-0.277, 8.13, 23.363], [2.23, 4.648, 21.06], [5.287, 9.879, 25.171], [7.727, 6.383, 25.11], [8.894, 9.96, 21.438], [7.697, 8.127, 23.156], [6.02, 1.207, 19.529], [2.5, 8.289, 17.167], [4.965, 1.129, 23.356], [4.77, 2.816, 19.801], [9.604, 9.654, 15.637], [2.464, 3.206, 15.783], [5.166, 3.225, 15.221], [9.776, 7.727, 14.618], [2.068, 8.961, 14.041], [1.161, 6.986, 13.986], [5.929, 4.718, 16.944], [0.72, 0.088, 16.057], [0.692, 1.193, 19.212], [5.982, 4.192, 13.388], [2.144, 1.064, 20.996], [9.841, 2.732, 13.757], [7.199, 10.27, 11.995], [4.997, 6.452, 19.489], [8.672, 1.193, 13.304], [6.632, 5.472, 15.079], [6.333, 9.872, 21.33], [0.735, 4.416, 19.066], [7.736, 7.012, 14.324], [4.094, 8.498, 13.347], [3.978, 4.365, 12.522], [2.304, 4.694, 17.504], [9.59, 6.582, 17.76], [2.003, 0.987, 12.992], [7.496, 8.398, 15.95], [10.195, 10.204, 13.491], [6.774, 6.302, 17.882], [1.405, 2.945, 13.784], [2.483, 10.442, 17.461], [4.856, 9.87, 17.71], [5.869, 10.058, 15.862]]}, "run_times": ["melt and quench of 2 cells with the learned potential PET-MAD, 64 runs (174 atoms): 2,977 to 5,186 s each on 4 vCPUs (AMD EPYC, Intel Xeon).", "r²SCAN relaxation in VASP, 128 runs (174 atoms): 2,202 to 7,858 s each on 16 vCPUs (AMD EPYC, Intel Xeon).", "HSE06 single point in VASP, 4 runs (174 atoms): 1,638 to 2,605 s each on 16 vCPUs (AMD EPYC, Intel Xeon)."]}